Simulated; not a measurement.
{"formula": "VS", "space_group": "Cmcm", "property": "phonon spectrum", "method": {"name": "harmonic phonons by finite displacements in r²SCAN", "program": "The DFT code for the forces and phonopy 4.13 for the interpolation, with our own scripts for the force constants and sums", "known_error": "In our tests of r²SCAN on magnetic insulators, mostly with a U, the highest optical frequency at Γ, without any longitudinal shift, was typically 1% from the measured one and at worst 35% (17 crystals), and the entropy, which lacks the spins' part, up to 22% too low (4)."}, "notes": ["The force constants are from frozen waves at 12 distinct wavevectors, on a superlattice that is at least 11 Å across.", "In its magnetic state the force constants repeat in a cell 2 times the primitive one, in which modes are counted.", "The LO–TO splitting is from Born charges and ε∞ found by perturbation theory with PBEsol+U, on the crystal as relaxed in PBEsol+U, with a U of 2.4 eV on V, so the longitudinal modes and the highest frequency are less sure than the rest.", "The modes are counted in a larger cell than the crystal's primitive one, and each wave holds several of the crystal's own. So Γ, the zone's boundary and a wave that doubles the cell are here the larger cell's, and no frequency counts as the crystal's value at one of those.", "The sums over the modes are given whether or not the crystal survives to each temperature, and leave out anharmonicity, thermal expansion and the spins' part.", "An instability between the calculated wavevectors could be missed, as could a weak one to a uniform strain.", "The Debye temperature is that of a Debye spectrum with the same mean frequency, and can lie far from the usual one, which rests on the sound waves.", "Wavevectors q are in the reciprocal axes of the conventional cell.", "The remaining notes are on the crystal's structure and ground state.", "The crystal's structure is within 0.1 Å of space group P6_3/mmc.", "r²SCAN can choose the wrong magnetic order, or give one to a crystal that really has none."], "caution": "The crystal's structure or ground state is in some doubt; see the notes after the results.", "structure": {"cell": {"a": 3.483, "b": 6.154, "c": 5.848}, "sites": [["V", "4a", 0, 0, 0], ["S", "4c", 0, 0.3296, 0.25]], "relaxed_in": "r²SCAN", "starting_structure": "a measured one from the Crystallography Open Database"}, "values": {"has_imaginary_modes": false, "highest_frequency_cm-1": 373, "dispersion_in_the_larger_cell_cm-1": {"(ζ, 0, 0)": {"ζ = 0": [0, 0, 0, 131, 140, 178, 195, 204, 206, 233, 234, 239, 268, 274, 280, 289, 292, 308, 318, 330, 333, 357, 357, 364], "ζ = 1/8*": [40, 57, 67, 140, 151, 172, 193, 199, 211, 224, 227, 228, 270, 279, 290, 294, 299, 308, 317, 329, 332, 351, 351, 362], "ζ = 1/4": [81, 107, 123, 161, 163, 172, 177, 190, 194, 211, 215, 223, 272, 285, 301, 306, 309, 315, 316, 327, 331, 336, 340, 357], "ζ = 3/8*": [118, 144, 148, 158, 160, 163, 174, 187, 191, 195, 196, 234, 273, 289, 301, 308, 313, 313, 324, 324, 331, 333, 339, 352], "ζ = 1/2": [133, 139, 145, 164, 168, 170, 172, 175, 180, 192, 204, 238, 273, 290, 297, 311, 312, 312, 320, 322, 337, 338, 341, 349]}, "(0, ζ, 0)": {"ζ = 0": [0, 0, 0, 131, 140, 178, 195, 204, 206, 233, 235, 239, 268, 274, 280, 289, 292, 308, 318, 326, 333, 352, 357, 373], "ζ = 1/8*": [23, 32, 40, 132, 137, 180, 190, 201, 209, 227, 231, 238, 269, 274, 281, 289, 296, 309, 318, 327, 332, 350, 357, 373], "ζ = 1/4*": [46, 64, 77, 129, 136, 180, 184, 194, 211, 214, 222, 236, 270, 274, 285, 291, 306, 311, 318, 329, 330, 347, 356, 370], "ζ = 3/8*": [68, 93, 100, 129, 133, 173, 185, 186, 192, 211, 220, 233, 272, 274, 289, 292, 313, 317, 318, 328, 328, 340, 359, 367], "ζ = 1/2": [88, 88, 117, 117, 157, 157, 176, 176, 201, 201, 227, 227, 274, 274, 292, 292, 315, 315, 327, 327, 331, 331, 363, 363]}, "(0, 0, ζ)": {"ζ = 0": [0, 0, 0, 131, 140, 178, 195, 204, 206, 233, 234, 239, 274, 280, 289, 292, 308, 312, 318, 326, 333, 352, 357, 357], "ζ = 1/8*": [34, 35, 46, 134, 143, 178, 195, 198, 199, 227, 227, 236, 279, 283, 293, 297, 307, 312, 319, 327, 332, 351, 355, 356], "ζ = 1/4*": [68, 69, 91, 143, 151, 177, 181, 182, 196, 213, 215, 223, 289, 291, 304, 305, 307, 314, 319, 328, 329, 349, 351, 353], "ζ = 3/8*": [100, 101, 132, 153, 155, 158, 170, 174, 195, 197, 203, 204, 297, 299, 304, 310, 315, 319, 321, 325, 329, 344, 346, 349], "ζ = 1/2": [129, 129, 131, 131, 166, 166, 167, 167, 184, 184, 199, 199, 302, 302, 307, 307, 320, 320, 324, 324, 334, 334, 347, 347]}}, "density_of_states": {"bin_width_cm-1": 20, "percent_of_modes": [0, 0, 0, 1, 2, 3, 6, 7, 8, 9, 9, 4, 0, 3, 10, 12, 15, 9, 0]}, "mean_frequency_cm-1": 243, "mean_frequency_by_element_cm-1": {"V": 202, "S": 285}, "debye_temperature_of_the_mean_frequency_K": 466, "widest_gap_cm-1": 29, "branch_groups": [{"branches": 12, "range_cm-1": [0, 239], "kinetic_energy_percent": {"V": 80, "S": 20}}, {"branches": 12, "range_cm-1": [268, 373], "kinetic_energy_percent": {"S": 80, "V": 20}}], "zero_point_energy_meV_per_atom": 45.2, "vibrational_free_energy_meV_per_atom": {"50 K": 45, "100 K": 44, "200 K": 32, "298 K": 12, "600 K": -92, "1000 K": -288}, "vibrational_entropy_J_per_K_mol_atoms": {"50 K": 1.0, "100 K": 5.3, "200 K": 15.9, "298 K": 24.2, "600 K": 40.5, "1000 K": 53.0}, "isochoric_heat_capacity_J_per_K_mol_atoms": {"50 K": 2.9, "100 K": 10.6, "200 K": 19.2, "298 K": 22.1, "600 K": 24.2, "1000 K": 24.7}, "isochoric_specific_heat_at_298_K_J_per_g_K": 0.532, "mean_on_site_force_constant_N_per_m": {"V": 136, "S": 163}, "rms_displacement_along_one_axis_at_298_K_Å": {"V": 0.075, "S": 0.071}, "rms_displacement_along_one_axis_at_0_K_Å": {"V": 0.043, "S": 0.046}, "rms_displacement_by_axis_at_298_K_Å": {"V": {"a": 0.078, "b": 0.074, "c": 0.072}, "S": {"a": 0.07, "b": 0.07, "c": 0.074}}}, "measured": ["Measured on VS (phase not stated): standard entropy 60.7 J/(mol K) (298 K).", "Measured on VS (B8, P63/mmc): standard entropy 60.7 J/(mol K) (298 K).", "Measured on VS (phase not stated): standard entropy 60.7 J/(mol K), or 30.4 J/(K·mol of atoms) (298 K)."], "ground_state": {"method": "r²SCAN", "program": "dft", "energy_above_hull_meV_per_atom": 0, "magnetic_order": "antiferromagnetic"}, "notes_on_the_results": {"notes": ["At Γ the optical modes are at 131, 140, 178, 195, 204, 206, 233, 234, 239, 268, 274, 280, 289, 292, 308, 318, 326, 333, 352, 357 and 357 cm⁻¹. That is without the field of a longitudinal wave, with which the highest is 373 cm⁻¹.", "On the zone's boundary, where a wave doubles the cell, the lowest mode at each point is 88 cm⁻¹ at q = (0, 1/2, 0), 108 cm⁻¹ at q = (1/2, 1/2, 0), 118 cm⁻¹ at q = (0, 1/2, 1/2), 127 cm⁻¹ at q = (1/2, 0, 1/2), 129 cm⁻¹ at q = (0, 0, 1/2), 133 cm⁻¹ at q = (1/2, 0, 0) and 150 cm⁻¹ at q = (1/2, 1/2, 1/2). The softest has 66% of its kinetic energy on V and 34% on S, and moves the atoms mostly along a. V moves furthest.", "The forces are those of its calculated antiferromagnetic order at 0 K.", "The dispersion's lines are in the reciprocal axes of the conventional cell, and run from Γ up to the wave that doubles the cell in which modes are counted, so each point also has the modes that are folded onto it. A point with * is interpolated, which is least sure for the lowest branches, and can make a real mode imaginary. At ζ = 0 the longitudinal modes have their shift for that direction.", "The remaining notes are on the crystal's structure and ground state.", "Its volume ends 11% larger than in the measured structure from which it began, which is beyond the usual error.", "The crystal's relaxation began in space group Pnma with 8 atoms in the primitive cell, and ended within 0.03 Å of the higher symmetry of space group Cmcm.", "In its magnetic order, a distortion shifts atoms by up to 0.09 Å, which is averaged out in the structure that is given.", "Without a U, the gap in r²SCAN of a compound with moments on an open d shell can be several times too narrow."]}, "run_times": {"this_property": ["r²SCAN single point, 47 runs (spin-polarised): from 10 s (16 atoms, 128 k-points) to 99 s (32 atoms, 64 k-points) on 16 vCPUs (AMD EPYC), summing to 39 min.", "PBEsol+U single point, 2 runs (16 atoms, spin-polarised): 8 s (36 k-points) and 10 s (150 k-points) on 4 vCPUs (AMD EPYC).", "PBEsol+U relaxation (16 atoms, 36 k-points, spin-polarised, 5 steps): 16 s on 4 vCPUs (AMD EPYC).", "PBEsol+U single point with band energies, 3 runs (16 atoms, 150 k-points, spin-polarised): from 7 s (bands at 34 k-points) to 17 s (bands at 74 k-points) on 16 vCPUs (AMD EPYC), summing to 33 s.", "PBEsol+U DFPT permittivity and Born charges with their ground state (16 atoms, 72 k-points, 8×8×8 k-mesh for the field's response in a reduced basis, spin-polarised): 2.7 min on 16 vCPUs (AMD EPYC).", "phonopy, phonon spectrum and thermal properties from given force constants (8 atoms): 2 s on 4 vCPUs (Intel Xeon).", "phonopy, phonon density of states from given force constants (8 atoms): 2 s on 4 vCPUs (Intel Xeon).", "phonopy, phonon dispersion from given force constants (8 atoms): 1 s on 4 vCPUs (Intel Xeon).", "Together these used 11 vCPU-hours."]}}